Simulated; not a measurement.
{"formula": "Y2PtCu3Ge4", "space_group": "P-4m2", "property": "electric field gradients and quadrupole couplings", "method": {"name": "r²SCAN", "program": "dft", "known_error": "These runs use's own PAW data, which differ from the ground state's."}, "notes": ["The gradients are for atoms at rest. Vzz is the tensor's principal value of largest size. A coupling is the size of eQVzz/h, for the isotope's tabulated quadrupole moment Q (Stone, IAEA, INDC(NDS)-0833, 2021). A site's number counts its element's sites in the structure's order.", "Spin–orbit coupling is left out, which can move the gradients at and beside Pt. In our tests it moved some heavy elements' by next to nothing, and Bi's in Bi₂Se₃ by over half.", "We haven't compared a gradient at Pt with measurement, so the known error doesn't cover it."], "structure": {"cell": {"a": 4.134, "c": 10.053}, "sites": [["Y", "2g", 0, 0.5, 0.2507], ["Pt", "1a", 0, 0, 0], ["Cu", "1b", 0.5, 0.5, 0], ["Cu", "2g", 0, 0.5, 0.6299], ["Ge", "1c", 0.5, 0.5, 0.5], ["Ge", "1d", 0, 0, 0.5], ["Ge", "2g", 0, 0.5, 0.8624]], "relaxed_in": "r²SCAN", "starting_structure": "a calculated one from the Alexandria database"}, "values": {"sites": {"Y": {"Vzz_1e21_V_per_m2": 1.4, "asymmetry": 0.05}, "Pt": {"Vzz_1e21_V_per_m2": -6.37, "asymmetry": 0.0, "Vzz_axis": "along c"}, "Cu1": {"Vzz_1e21_V_per_m2": 0.43, "asymmetry": 0.0, "isotope": "63Cu", "quadrupole_coupling_size_MHz": 2.3, "highest_NQR_line_MHz": 1.15}, "Cu2": {"Vzz_1e21_V_per_m2": -0.29, "asymmetry": 0.58, "isotope": "63Cu", "quadrupole_coupling_size_MHz": 1.53, "highest_NQR_line_MHz": 0.808}, "Ge1": {"Vzz_1e21_V_per_m2": -10.5, "asymmetry": 0.0, "isotope": "73Ge", "quadrupole_coupling_size_MHz": 49.8, "highest_NQR_line_MHz": 8.3}, "Ge2": {"Vzz_1e21_V_per_m2": -10.6, "asymmetry": 0.0, "isotope": "73Ge", "quadrupole_coupling_size_MHz": 50.1, "highest_NQR_line_MHz": 8.34}, "Ge3": {"Vzz_1e21_V_per_m2": 1.03, "asymmetry": 0.13, "isotope": "73Ge", "quadrupole_coupling_size_MHz": 4.9, "highest_NQR_line_MHz": 0.816}}}, "ground_state": {"method": "r²SCAN", "program": "dft", "energy_above_hull_meV_per_atom": 50, "magnetic_order": "none"}, "notes_on_the_results": {"notes": ["By Löwdin's projections in the DFT code, Pt's d orbitals hold 9.02 electrons, and dxy + dx²−y² − (dxz + dyz)/2 − dz² is +0.05, with z along the axis of Vzz. These counts move charge from anions to cations, so they compare only between sites with like neighbours, and to about 0.03 electron. A positive imbalance makes Vzz more positive, but uneven p orbitals, which aren't counted, often outweigh it.", "The gradient at Pt is what is left of large parts that cancel.", "At Y, Cu1, Cu2, Ge1, Ge2 and Ge3, a coarser mesh of k-points may change the gradient by up to a quarter, or by 0.04 × 10²¹ V/m² where it is small."]}, "run_times": {"this_property": ["r²SCAN single point with electric field gradients (10 atoms, 2,312 k-points): 1.7 min on 4 vCPUs (Intel Xeon).", "r²SCAN single point with electric field gradients on a coarser k-mesh as a check (10 atoms, 1,152 k-points): 2.3 min on 4 vCPUs (Intel Xeon).", "r²SCAN single point (10 atoms, 576 k-points): 69 s on 4 vCPUs (Intel Xeon).", "Together these used 21 vCPU-minutes."]}}